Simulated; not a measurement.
{"formula": "VAl3", "space_group": "I4/mmm", "property": "relaxed structure and ground state", "method": {"name": "B3LYP", "program": "dft", "in_general": "The crystal is relaxed with density functional theory in a plane-wave PAW code, using B3LYP, a hybrid functional that was fitted to molecules, with a fifth of exact exchange, with spin. DFT starts from a learned potential's guess (PET-MAD or PET-OMat) where that lies near the starting structure, and from the starting structure too where the guess goes far. A few collinear magnetic orders are tried wherever a moment survives, and the relaxation keeps the starting symmetry unless such an order lowers it. All this is at 0 K, for perfectly ordered crystals, without zero-point energy, spin–orbit coupling, a Hubbard U or long-range dispersion forces. Here r²SCAN relaxes each crystal first and searches its magnetic orders. B3LYP then relaxes it again on a coarser k-mesh, and its energy is corrected to the usual mesh by the change that r²SCAN shows between the two. In HSE06, where we tested it, that leaves an error of about 2 meV per atom in an insulator, and up to 20 in a metal. Where both functionals give a crystal no moments and a gap of over 0.15 eV, and r²SCAN shows that the coarser mesh displaces its structure, that is corrected in the same way."}, "notes": ["B3LYP began from r²SCAN's result, and ran on a coarser k-mesh. Its energy is corrected to the usual mesh by the change that r²SCAN shows between the two, which in a metal leaves it uncertain by 5 to 20 meV per atom."], "values": {"volume_Å3_per_atom": 14.65, "density_g_per_cm3": 3.74, "band_gap_eV": 0.0, "magnetic_order": "none"}, "structure": {"cell": {"a": 3.753, "c": 8.321}, "sites": [["V", "2a", 0, 0, 0], ["Al", "2b", 0, 0, 0.5], ["Al", "4d", 0, 0.5, 0.25]], "relaxed_in": "B3LYP", "starting_structure": "a calculated one from the Materials Project", "before_relaxation": {"space_group": "I4/mmm", "cell": {"a": 3.741, "c": 8.238}, "sites": [["V", "2a", 0, 0, 0], ["Al", "2b", 0, 0, 0.5], ["Al", "4d", 0, 0.5, 0.25]]}}, "notes_on_the_results": {"notes": ["Relaxed VAl₃: space group I4/mmm, 4 atoms in the primitive cell, 14.65 Å³ per atom, 3.74 g/cm³", "Neighbours: V has 12 Al (4 at 2.65 and 8 at 2.80 Å) [cuboctahedron]. Al1 has 4 V at 2.65 Å and 8 Al at 2.80 Å [cuboctahedron]. Al2 has 8 Al (4 at 2.65 and 4 at 2.80 Å) and 4 V at 2.80 Å [cuboctahedron]. The shortest V–V distance is 3.75 Å.", "Formation energy: −0.391 eV per atom, from bcc V (space group Im-3m) and fcc Al (space group Fm-3m).", "Magnetism: no moments. No lower state with moments came from a search in r²SCAN, or from a start with high spins in B3LYP.", "r²SCAN had relaxed the crystal to 14.44 Å³ per atom.", "Band gap (B3LYP): none, so it is a metal."]}, "run_times": {"this_calculation": ["r²SCAN single point, 10 runs: from 3 s (4 atoms, 600 k-points, light settings) to 9 s (8 atoms, 300 k-points, spin-polarised, light settings) on 4 vCPUs, summing to 54 s.", "r²SCAN relaxation (4 atoms, 600 k-points, 5 steps): 4 s on 4 vCPUs (Intel Xeon 6975P-C).", "r²SCAN relaxation (4 atoms, 3,888 k-points, 5 steps): 7 s on 16 vCPUs (Intel Xeon 6975P-C).", "B3LYP single point, 3 runs (4 atoms, 432 k-points): from 50 s to 4.7 min (spin-polarised) on 16 vCPUs, summing to 6.4 min.", "B3LYP relaxation (4 atoms, 432 k-points, 4 steps): 75 s on 16 vCPUs (AMD EPYC).", "Together these used 2.1 vCPU-hours."]}}